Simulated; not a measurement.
{"formula": "BaMg6Ga2", "space_group": "P4/mmm", "property": "Bader charges", "method": {"name": "r²SCAN, with Bader's analysis of the density", "program": "our DFT code", "known_error": "In our tests on over 100 crystals, our DFT code's and VASP's mean charges of an element differed by 0.01 e in the median, and by about 0.3 e at most, in perchlorates, where our DFT code's match a calculation with all the electrons."}, "notes": ["Sites are numbered by element in the order of the structure's list, and are given only where an element's atoms differ by 0.05 e or more.", "A Bader charge is not an oxidation state: in a salt it's usually smaller, and in an alloy it also counts how the atoms share the space.", "Our own script averages the atoms' charges, and gives any maximum of the density on a bond between two like atoms of a non-metal or metalloid to those atoms.", "Electrons between the atoms, as in an electride, count as an atom's unless the density has a maximum there."], "structure": {"cell": {"a": 4.722, "c": 9.84}, "sites": [["Ba", "1a", 0, 0, 0], ["Mg", "1b", 0, 0, 0.5], ["Mg", "1d", 0.5, 0.5, 0.5], ["Mg", "4i", 0, 0.5, 0.2886], ["Ga", "2h", 0.5, 0.5, 0.1341]], "relaxed_in": "r²SCAN", "starting_structure": "a calculated one from the Alexandria database"}, "values": {"mean_charges_e": {"Ba": 1.15, "Mg": 0.54, "Ga": -2.2}, "charges_of_unlike_sites_e": {"Mg1": -0.86, "Mg2": 0.0, "Mg3": 1.03}, "mean_basin_volumes_Å3": {"Ba": 28.8, "Mg": 17.8, "Ga": 42.0}}, "ground_state": {"method": "r²SCAN", "program": "our DFT code", "energy_above_hull_meV_per_atom": 15, "magnetic_order": "none"}, "run_times": {"this_property": ["Our DFT code, r²SCAN single point with Bader charges (9 atoms, 432 k-points): 22 s on 4 vCPUs (AMD EPYC)."]}}